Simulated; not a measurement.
{"series": "Ions by the loss of Me from SnMeₙ(OH), in the gas", "what_changes": "the number of Me ligands, n", "about": "These values are gathered from the members' own records, and the series may have further members that aren't given here. A pair of members is compared in the methods that have both. The methods disagree on it if two put it in opposite orders, each by more than any stated margin, and it's otherwise too close to tell if one is within that margin. Signs are counted likewise. A percentage is null where the mean size is within the margin. Agreement between methods doesn't show that they're right.", "quantities": [{"quantity": "the threshold at 0 K of dissociative attachment, with the electron on what is lost, in eV", "methods_and_checks": ["A threshold is the least energy that an electron has to bring for the parts at rest, with no barrier or resonance calculated, and a negative one means that the step gives out energy. Single points in PySCF, in a triple-zeta basis with diffuse functions (quadruple zeta for CCSD(T)), on ωB97X-D3(BJ) structures, with a shared spin–orbit shift and, unless the value is vertical, zero-point energy. A member may never have been made. Each ion has the lowest form that any start reached. Other isomers weren't searched for, and may lie lower. Thresholds of attachment aren't checked against measurements."], "members": [{"member": "e⁻ + SnMe(OH) → Sn(OH) + CH3⁻", "ωB97M-V": 2.41, "PBE0-D3(BJ)": 2.48, "r²SCAN-D4": 2.4, "B2GP-PLYP-D3(BJ)": 2.46, "CCSD(T)": 2.42}, {"member": "e⁻ + SnMe2(OH) → SnMe(OH) + CH3⁻", "ωB97M-V": 1.21, "PBE0-D3(BJ)": 1.37, "r²SCAN-D4": 1.33, "B2GP-PLYP-D3(BJ)": 1.21, "CCSD(T)": 1.16}, {"member": "e⁻ + SnMe3(OH) → SnMe2(OH) + CH3⁻", "ωB97M-V": 2.88, "PBE0-D3(BJ)": 2.9, "r²SCAN-D4": 2.75, "B2GP-PLYP-D3(BJ)": 2.91, "CCSD(T)": 2.91}], "agreement": {"margin": 0.05, "all methods": {"on_each_member's_sign": {"agree": 3, "disagree": 0}, "on_each_pair's_order": {"agree": 3, "disagree": 0}}, "PBE0-D3(BJ) against ωB97M-V": {"on_each_member's_sign": {"agree": 3, "disagree": 0}, "on_each_pair's_order": {"agree": 3, "disagree": 0}, "mean_difference": 0.0833, "mean_absolute_difference_as_percent_of_the_mean_size": 3.8, "mean_absolute_difference_in_changes_between_members_as_percent_of_their_mean_size": 8.4}, "r²SCAN-D4 against ωB97M-V": {"on_each_member's_sign": {"agree": 3, "disagree": 0}, "on_each_pair's_order": {"agree": 3, "disagree": 0}, "mean_difference": -0.00667, "mean_absolute_difference_as_percent_of_the_mean_size": 4.0, "mean_absolute_difference_in_changes_between_members_as_percent_of_their_mean_size": 15.0}, "B2GP-PLYP-D3(BJ) against ωB97M-V": {"on_each_member's_sign": {"agree": 3, "disagree": 0}, "on_each_pair's_order": {"agree": 3, "disagree": 0}, "mean_difference": 0.0267, "mean_absolute_difference_as_percent_of_the_mean_size": 1.2, "mean_absolute_difference_in_changes_between_members_as_percent_of_their_mean_size": 3.0}, "CCSD(T) against ωB97M-V": {"on_each_member's_sign": {"agree": 3, "disagree": 0}, "on_each_pair's_order": {"agree": 3, "disagree": 0}, "mean_difference": -0.00333, "mean_absolute_difference_as_percent_of_the_mean_size": 1.4, "mean_absolute_difference_in_changes_between_members_as_percent_of_their_mean_size": 4.8}}}, {"quantity": "the threshold at 0 K of dissociative ionisation, in eV", "methods_and_checks": ["A threshold is the least energy that an electron has to bring for the parts at rest, with no barrier or resonance calculated, and a negative one means that the step gives out energy. Single points in PySCF, in a triple-zeta basis with diffuse functions (quadruple zeta for CCSD(T)), on ωB97X-D3(BJ) structures, with a shared spin–orbit shift and, unless the value is vertical, zero-point energy. A member may never have been made. Each ion has the lowest form that any start reached. Other isomers weren't searched for, and may lie lower. The check that follows covers only the members that are marked as within it. On 16 measured thresholds of dissociative ionisation (of halomethanes, three hydrides and three carbonyls), ωB97M-V is off by a mean of 0.25 eV (2.1%), which passes the limit of 3% that was set beforehand, as do its trends."], "members": [{"member": "e⁻ + SnMe(OH) → Sn(OH)⁺ + CH3 + 2 e⁻", "ωB97M-V": 9.15, "PBE0-D3(BJ)": 9.15, "r²SCAN-D4": 9.07, "B2GP-PLYP-D3(BJ)": 9.08, "CCSD(T)": 9.19}, {"member": "e⁻ + SnMe2(OH) → SnMe(OH)⁺ + CH3 + 2 e⁻", "ωB97M-V": 9.5, "PBE0-D3(BJ)": 9.41, "r²SCAN-D4": 9.27, "B2GP-PLYP-D3(BJ)": 9.37, "CCSD(T)": 9.53}, {"member": "e⁻ + SnMe3(OH) → SnMe2(OH)⁺ + CH3 + 2 e⁻", "ωB97M-V": 9.55, "PBE0-D3(BJ)": 9.43, "r²SCAN-D4": 9.31, "B2GP-PLYP-D3(BJ)": 9.45, "CCSD(T)": 9.6}], "agreement": {"margin": 0.05, "all methods": {"on_each_member's_sign": {"agree": 3, "disagree": 0}, "on_each_pair's_order": {"agree": 2, "disagree": 0, "too_close_to_tell": 1}}, "PBE0-D3(BJ) against ωB97M-V": {"on_each_member's_sign": {"agree": 3, "disagree": 0}, "on_each_pair's_order": {"agree": 2, "disagree": 0, "too_close_to_tell": 1}, "mean_difference": -0.07, "mean_absolute_difference_as_percent_of_the_mean_size": 0.7, "mean_absolute_difference_in_changes_between_members_as_percent_of_their_mean_size": 30.0}, "r²SCAN-D4 against ωB97M-V": {"on_each_member's_sign": {"agree": 3, "disagree": 0}, "on_each_pair's_order": {"agree": 2, "disagree": 0, "too_close_to_tell": 1}, "mean_difference": -0.183, "mean_absolute_difference_as_percent_of_the_mean_size": 2.0, "mean_absolute_difference_in_changes_between_members_as_percent_of_their_mean_size": 40.0}, "B2GP-PLYP-D3(BJ) against ωB97M-V": {"on_each_member's_sign": {"agree": 3, "disagree": 0}, "on_each_pair's_order": {"agree": 2, "disagree": 0, "too_close_to_tell": 1}, "mean_difference": -0.1, "mean_absolute_difference_as_percent_of_the_mean_size": 1.1, "mean_absolute_difference_in_changes_between_members_as_percent_of_their_mean_size": 15.0}, "CCSD(T) against ωB97M-V": {"on_each_member's_sign": {"agree": 3, "disagree": 0}, "on_each_pair's_order": {"agree": 2, "disagree": 0, "too_close_to_tell": 1}, "mean_difference": 0.04, "mean_absolute_difference_as_percent_of_the_mean_size": 0.4, "mean_absolute_difference_in_changes_between_members_as_percent_of_their_mean_size": 5.0}}}, {"quantity": "the threshold at 0 K of dissociative attachment, with the electron on what remains, in eV", "methods_and_checks": ["A threshold is the least energy that an electron has to bring for the parts at rest, with no barrier or resonance calculated, and a negative one means that the step gives out energy. Single points in PySCF, in a triple-zeta basis with diffuse functions (quadruple zeta for CCSD(T)), on ωB97X-D3(BJ) structures, with a shared spin–orbit shift and, unless the value is vertical, zero-point energy. A member may never have been made. Each ion has the lowest form that any start reached. Other isomers weren't searched for, and may lie lower. Thresholds of attachment aren't checked against measurements."], "members": [{"member": "e⁻ + SnMe(OH) → Sn(OH)⁻ + CH3", "ωB97M-V": 1.67, "PBE0-D3(BJ)": 1.51, "r²SCAN-D4": 1.31, "B2GP-PLYP-D3(BJ)": 1.63, "CCSD(T)": 1.6}, {"member": "e⁻ + SnMe2(OH) → SnMe(OH)⁻ + CH3", "ωB97M-V": 0.68, "PBE0-D3(BJ)": 0.64, "r²SCAN-D4": 0.49, "B2GP-PLYP-D3(BJ)": 0.6, "CCSD(T)": 0.6}, {"member": "e⁻ + SnMe3(OH) → SnMe2(OH)⁻ + CH3", "ωB97M-V": 1.06, "PBE0-D3(BJ)": 1.07, "r²SCAN-D4": 0.84, "B2GP-PLYP-D3(BJ)": 1.0, "CCSD(T)": 1.04}], "agreement": {"margin": 0.05, "all methods": {"on_each_member's_sign": {"agree": 3, "disagree": 0}, "on_each_pair's_order": {"agree": 3, "disagree": 0}}, "PBE0-D3(BJ) against ωB97M-V": {"on_each_member's_sign": {"agree": 3, "disagree": 0}, "on_each_pair's_order": {"agree": 3, "disagree": 0}, "mean_difference": -0.0633, "mean_absolute_difference_as_percent_of_the_mean_size": 6.2, "mean_absolute_difference_in_changes_between_members_as_percent_of_their_mean_size": 17.2}, "r²SCAN-D4 against ωB97M-V": {"on_each_member's_sign": {"agree": 3, "disagree": 0}, "on_each_pair's_order": {"agree": 3, "disagree": 0}, "mean_difference": -0.257, "mean_absolute_difference_as_percent_of_the_mean_size": 22.6, "mean_absolute_difference_in_changes_between_members_as_percent_of_their_mean_size": 17.2}, "B2GP-PLYP-D3(BJ) against ωB97M-V": {"on_each_member's_sign": {"agree": 3, "disagree": 0}, "on_each_pair's_order": {"agree": 3, "disagree": 0}, "mean_difference": -0.06, "mean_absolute_difference_as_percent_of_the_mean_size": 5.3, "mean_absolute_difference_in_changes_between_members_as_percent_of_their_mean_size": 4.0}, "CCSD(T) against ωB97M-V": {"on_each_member's_sign": {"agree": 3, "disagree": 0}, "on_each_pair's_order": {"agree": 3, "disagree": 0}, "mean_difference": -0.0567, "mean_absolute_difference_as_percent_of_the_mean_size": 5.0, "mean_absolute_difference_in_changes_between_members_as_percent_of_their_mean_size": 6.1}}}]}